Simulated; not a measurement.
{"formula": "Ge", "space_group": "Fd-3m", "property": "a dopant's or impurity's charge states, levels and formation energy", "of": {"defect": "interstitial W"}, "series": ["Guests between the atoms in Ge (Fd-3m)", "W between the atoms in different crystals"], "results": {"r²SCAN": {"method": {"name": "r²SCAN supercell at one k-point, searched from several starting structures in PBEsol, corrected for its size, and set against HSE06's band edges, with the energies of the states that are stable or nearly so from a larger supercell of 128 atoms at four k-points", "program": "VASP 6.6.1 for the supercells and the alignment of the band edges, and our DFT code for the host's permittivities, gap in HSE06 and competing phases, with our own scripts for the search, the relaxations and the size correction", "known_error": "As it's run here, against 10 measured levels of interstitials (all in Si or Ge), this method was 0.08 eV off on average, or 7% of the gap (18% at worst), where guessing mid-gap is 27% off. Any that it didn't find in the gap (2) count as at its edge. That passed our mark. As it's run here, against 33 measured levels of 4d and 5d metals on a site (21 in Si or Ge), this method was 0.18 eV off on average, or 14% of the gap (35% at worst), and mostly too high, where guessing mid-gap is 26% off. Any that it didn't find in the gap (5) count as at its edge. That passed our mark. For impurities of all sorts it missed our pass mark in Ge, since it lacked over a fifth of the levels and it often mistook the change from one guest to another: 29 levels were 24% of the gap off on average, and mostly too high. The tests of the method as it's run here weren't blind: the calculation, and our rules for which values count, were refined after results on those cases had been seen, though nothing was fitted to them. Formation energies were checked only for 8 interstitial 3d metals in Si, and were 0.43 eV (16%) from measured ones on average, and mostly too low.", "formation_energies": "They are VASP's, all lowered by 0.04 eV, which is our DFT code's difference from it on single points at a charge of +1, each with its own elements. That is because VASP's PAW files here are lighter."}, "values": {"host_band_gap_in_HSE06_eV": 0.76, "stable_charges": [1, 0], "transition_levels": [{"charges": "+1/0", "above_valence_band_eV": 0.45, "below_conduction_band_eV": 0.31}], "formation_energy_with_fermi_level_at_valence_band_top_eV": {"+1": 4.84, "0": 5.29, "-1": 6.37}, "formation_energy_with_fermi_level_in_mid_gap_eV": 5.22, "growth_for_these_energies": {"favours_the_defect": "most", "chemical_potentials_from_elements_at_0_K_eV": {"W": 0.0}, "in_equilibrium_with": ["elemental W"]}, "unpaired_electrons": {"+1": 1, "0": 0}, "capture_of_a_carrier": {"check_of_the_relaxation_energy": {"method": "r²SCAN in VASP, on its own structures, corrected for each cell's size", "in_the_first_supercell_at_one_k_point_eV": 0.43, "in_128_atoms_with_four_k_points_eV": 0.41, "doubt": "With the atoms held in the first supercell, that method's carrier may be mixed with its band, so that value isn't settled."}, "charge_before": 0, "captures": "hole", "zero_phonon_line_eV": 0.45, "relaxation_energy_eV": null, "mean_phonon_energy_meV": null, "huang_rhys_factor": null, "classical_barrier_to_nonradiative_capture_eV": null, "emission_peak_if_radiative_eV": null, "emission_width_at_300_K_eV": null}}, "bader_charges": {"method": "Bader's partition of r²SCAN's density in our DFT code, on VASP's structures and spins, in units of e. They are usually much smaller than formal charges.", "by_the_cell's_charge": {"+1": {"guest": 0.44, "nearest_neighbours": [{"element": "Ge", "count": 10, "mean_charge": -0.07, "in_the_perfect_crystal": 0.0}]}, "0": {"guest": 0.43, "nearest_neighbours": [{"element": "Ge", "count": 9, "mean_charge": -0.08, "in_the_perfect_crystal": 0.0}]}}}, "second_code": {"method": "Our DFT code repeated the stable states in r²SCAN as single points on VASP's structures and spins, with its own PAW files and its own energies of the elements. It then searched each for a lower electronic state, with the spin free and the atoms held. The structures, the band edges, any change in a larger supercell and any hydrogen-like estimate are taken from the first calculation, so those aren't checked.", "levels_above_valence_band": {"(+1/0)": {"VASP_eV": 0.45, "dft_eV": 0.46, "difference_as_percent_of_the_gap": 0.8}}, "formation_energy_from_the_elements_in_mid_gap": {"VASP_eV": 5.26, "dft_eV": 5.22, "difference_as_percent": -0.8}, "search_by_charge": {"+1": "It found no state more than 0.05 eV lower.", "0": "It found no state more than 0.05 eV lower."}}}, "HSE06": {"method": {"name": "HSE06 supercell at one k-point, with the atoms relaxed from where r²SCAN left them after a search in PBEsol, and corrected for its size, with r²SCAN's changes of energy in a larger supercell of 128 atoms at four k-points", "program": "Our DFT code, after the semilocal runs in VASP 6.6.1, with our own scripts for the search, the relaxations and the size correction", "known_error": "As it's run here, against 9 measured levels of interstitials (all in Si or Ge), this method was 0.13 eV off on average, or 12% of the gap (28% at worst), where guessing mid-gap is 26% off. Any that it didn't find in the gap (2) count as at its edge. That missed our pass mark, since it lacked over a fifth of the levels. It gave no value for 1 more. As it's run here, against 33 measured levels of 4d and 5d metals on a site (21 in Si or Ge), this method was 0.12 eV off on average, or 10% of the gap (32% at worst), and mostly too high, where guessing mid-gap is 26% off. Any that it didn't find in the gap (6) count as at its edge. That passed our mark. For impurities of all sorts it missed our pass mark in Ge, since it lacked over a fifth of the levels and it often mistook the change from one guest to another: 30 levels were 24% of the gap off on average, and mostly too high. The tests of the method as it's run here weren't blind: the calculation, and our rules for which values count, were refined after results on those cases had been seen, though nothing was fitted to them."}, "values": {"host_band_gap_eV": 0.76, "stable_charges": [1, 0], "further_charges_may_be_stable": true, "transition_levels": [{"charges": "+1/0", "above_valence_band_eV": 0.46, "below_conduction_band_eV": 0.3}]}}, "DD-RSH-CAM": {"method": {"name": "DD-RSH-CAM supercell at one k-point, with the atoms relaxed from where r²SCAN left them after a search in PBEsol, and corrected for its size, with r²SCAN's changes of energy in a larger supercell of 128 atoms at four k-points", "program": "Our DFT code, after the semilocal runs in VASP 6.6.1, with our own scripts for the search, the relaxations and the size correction", "known_error": "As it's run here, against 9 measured levels of interstitials (all in Si or Ge), this method was 0.23 eV off on average, or 20% of the gap (54% at worst), and mostly too high, where guessing mid-gap is 26% off. Any that it didn't find in the gap (2) count as at its edge. That missed our pass mark, since it lacked over a fifth of the levels. It gave no value for 1 more. As it's run here, against 31 measured levels of 4d and 5d metals on a site (21 in Si or Ge), this method was 0.17 eV off on average, or 13% of the gap (32% at worst), and mostly too high, where guessing mid-gap is 25% off. Any that it didn't find in the gap (6) count as at its edge. That passed our mark. It gave no value for 2 more. For impurities of all sorts it missed our pass mark in Ge, since it lacked over a fifth of the levels and it often mistook the change from one guest to another: 30 levels were 23% of the gap off on average, and mostly too high. The tests of the method as it's run here weren't blind: the calculation, and our rules for which values count, were refined after results on those cases had been seen, though nothing was fitted to them."}, "values": {"host_band_gap_eV": 0.71, "stable_charges": [1, 0], "further_charges_may_be_stable": true, "transition_levels": [{"charges": "+1/0", "above_valence_band_eV": 0.42, "below_conduction_band_eV": 0.29}], "capture_of_a_carrier": {"check_of_the_relaxation_energy": {"method": "r²SCAN in VASP, on its own structures, corrected for each cell's size", "in_the_first_supercell_at_one_k_point_eV": 0.43, "in_128_atoms_with_four_k_points_eV": 0.41, "doubt": "With the atoms held in the first supercell, that method's carrier may be mixed with its band, so that value isn't settled."}, "charge_before": 0, "captures": "hole", "zero_phonon_line_eV": 0.42, "relaxation_energy_eV": 0.47, "mean_phonon_energy_meV": null, "huang_rhys_factor": null, "classical_barrier_to_nonradiative_capture_eV": 0.0, "emission_peak_if_radiative_eV": null, "emission_width_at_300_K_eV": null}}}}, "formation_energy_from_the_elements_in_mid_gap": {"about": "The guest comes from its element at 0 K, and any atom that it replaces returns to its own, so no compound limits their chemical potentials. The Fermi level is in the middle of HSE06's gap, and each method has its own lowest charge there. The elements have r²SCAN's structures and magnetic orders in each method, but for weak moments and moves worth under 0.05 eV, and any change that r²SCAN found in a larger supercell is added in each. Unless it's noted otherwise, the r²SCAN and rev-vdW-DF2 values are VASP's, shifted by our DFT code's difference from it on single points in r²SCAN. The HSE06 value comes from the same code and supercells as its levels, with no dispersion forces. The rev-vdW-DF2 value comes from single points in VASP on r²SCAN's structures and spins, at each charge within 0.5 eV of the lowest in r²SCAN. HSE06's and rev-vdW-DF2's formation energies haven't been checked against measurements. The charge in mid-gap is +1 in r²SCAN, +1 in HSE06, 0 in rev-vdW-DF2. HSE06's value rests on elemental W, and a hybrid is poorly suited to a metal with partly filled d bands.", "r²SCAN": {"program": "VASP, shifted towards our DFT code", "charge": 1, "energy_eV": 5.22}, "HSE06": {"program": "our DFT code", "charge": 1, "energy_eV": 5.25, "by_charge_with_fermi_level_at_valence_band_top_eV": {"+1": 4.87, "0": 5.33}}, "rev-vdW-DF2": {"program": "VASP, shifted towards our DFT code", "charge": 0, "energy_eV": 4.77}, "agreement": {"on_the_sign": "they agree", "spread_eV": 0.48, "spread_as_percent_of_the_mean_size": 9}}, "explaining_quantities": {"about": "These are for the first supercell, and the charges that came out stable, except those whose energy is only an estimate. Each functional relaxes from the last one's structure, and stops once it's predicted to gain under 8 meV more (16 in r²SCAN, after its first step), so distances may be a few hundredths of an Å off its own minimum, or still the last one's. One k-point can split bonds that should be equal, by as much as 6% for a soft centre in a narrow gap, and so a splitting of that size doesn't show a real distortion. A guest's move off its site may be false too. Orbitals are Kohn–Sham ones at the supercell's one k-point, which misses the band edges, and count from that functional's own valence-band top with no correction for the cell's charge, so they aren't transition levels. The nearest atoms needn't all be bonded.", "host_band_edges_on_r²SCAN's_structure_with_the_mean_potentials_aligned": {"r²SCAN": {"valence_band_top_eV": 0.0, "conduction_band_bottom_eV": 0.39}, "HSE06": {"valence_band_top_eV": -0.14, "conduction_band_bottom_eV": 0.62}}, "host_static_permittivity_in_r²SCAN_principal_values": [17.6, 17.6, 17.6], "r²SCAN": {"moments_and_shares": "within VASP's atomic spheres", "by_charge": {"+1": {"nearest_atoms_Å": {"Ge": [2.46, 2.46, 2.54, 2.77, 2.79, 2.82, 2.87, 2.92, 2.94, 2.94]}, "largest_move_of_a_host_atom_Å": 0.29, "the_cell's_moment_μB": 1, "moment_on_the_guest_μB": 0.5, "highest_filled_orbital": {"eV": 0.04, "percent_on_the_guest": 32}, "lowest_empty_orbital": {"eV": 0.54, "percent_on_the_guest": 40}}, "0": {"nearest_atoms_Å": {"Ge": [2.44, 2.44, 2.47, 2.66, 2.71, 2.75, 2.93, 2.95, 2.98]}, "largest_move_of_a_host_atom_Å": 0.83, "the_cell's_moment_μB": 0, "highest_filled_orbital": {"eV": -0.22, "percent_on_the_guest": 27}, "lowest_empty_orbital": {"eV": 0.88, "percent_on_the_guest": 26}}}}, "HSE06": {"moments_and_shares": "Hirshfeld's and Voronoi's, in our DFT code", "by_charge": {"+2": {"is_settled": false, "nearest_atoms_Å": {"Ge": [2.48, 2.48, 2.63, 2.64, 2.7, 2.9, 2.9, 2.91, 2.92, 3.02]}, "largest_move_of_a_host_atom_Å": 0.26, "the_cell's_moment_μB": 0, "highest_filled_orbital": {"eV": -0.17, "percent_on_the_guest": 24}, "lowest_empty_orbital": {"eV": 0.72, "percent_on_the_guest": 26}}, "+1": {"nearest_atoms_Å": {"Ge": [2.47, 2.47, 2.55, 2.79, 2.79, 2.82, 2.86, 2.91, 2.93, 2.93]}, "largest_move_of_a_host_atom_Å": 0.3, "the_cell's_moment_μB": 1, "moment_on_the_guest_μB": 0.51, "highest_filled_orbital": {"eV": 0.01, "percent_on_the_guest": 22}, "lowest_empty_orbital": {"eV": 0.92, "percent_on_the_guest": 25}}, "0": {"nearest_atoms_Å": {"Ge": [2.45, 2.45, 2.47, 2.67, 2.72, 2.75, 2.91, 2.93, 2.95]}, "largest_move_of_a_host_atom_Å": 0.82, "the_cell's_moment_μB": 0, "highest_filled_orbital": {"eV": -0.27, "percent_on_the_guest": 20}, "lowest_empty_orbital": {"eV": 1.28, "percent_on_the_guest": 13}}}}, "DD-RSH-CAM": {"moments_and_shares": "Hirshfeld's and Voronoi's, in our DFT code", "by_charge": {"+2": {"is_settled": false, "nearest_atoms_Å": {"Ge": [2.48, 2.49, 2.63, 2.64, 2.7, 2.89, 2.9, 2.91, 2.91, 3.01]}, "largest_move_of_a_host_atom_Å": 0.25, "the_cell's_moment_μB": 0, "highest_filled_orbital": {"eV": -0.19, "percent_on_the_guest": 23}, "lowest_empty_orbital": {"eV": 0.61, "percent_on_the_guest": 24}}, "+1": {"nearest_atoms_Å": {"Ge": [2.48, 2.48, 2.55, 2.78, 2.79, 2.82, 2.85, 2.91, 2.92, 2.93]}, "largest_move_of_a_host_atom_Å": 0.3, "the_cell's_moment_μB": 1, "moment_on_the_guest_μB": 0.52, "highest_filled_orbital": {"eV": -0.01, "percent_on_the_guest": 20}, "lowest_empty_orbital": {"eV": 0.79, "percent_on_the_guest": 24}}, "0": {"nearest_atoms_Å": {"Ge": [2.45, 2.45, 2.48, 2.67, 2.71, 2.75, 2.9, 2.92, 2.94]}, "largest_move_of_a_host_atom_Å": 0.82, "the_cell's_moment_μB": 0, "highest_filled_orbital": {"eV": -0.27, "percent_on_the_guest": 16}, "lowest_empty_orbital": {"eV": 1.17, "percent_on_the_guest": 13}}}}}, "structure": {"host": {"relaxed_in": "r²SCAN", "relaxed_by": "our DFT code", "origin_choice": 2, "cell": {"a": 5.676}, "sites": [["Ge", "8a", 0.125, 0.125, 0.125]], "starting_structure": "a measured one from the Crystallography Open Database"}, "defect_in_r²SCAN": {"supercell_vectors_Å": [[8.515, -8.515, 0.0], [8.515, 0.0, 8.515], [0.0, -8.515, 8.515]], "the_16_nearest_atoms_from_the_guest_by_charge_Å": {"+1": [["Ge", 1.46, 1.36, -1.44], ["Ge", -1.34, -1.46, -1.46], ["Ge", 1.49, -1.47, 1.45], ["Ge", -1.57, 1.61, 1.63], ["Ge", -2.78, 0.13, 0.1], ["Ge", -0.09, 2.81, 0.09], ["Ge", -0.09, 0.11, 2.87], ["Ge", 0.08, -2.92, 0.01], ["Ge", 2.94, -0.06, 0.03], ["Ge", 0.02, -0.01, -2.94], ["Ge", -4.22, 1.46, -1.37], ["Ge", -4.22, -1.38, 1.44], ["Ge", -1.44, 4.24, -1.37], ["Ge", 1.41, 4.24, 1.44], ["Ge", -1.42, -4.24, 1.45], ["Ge", -1.43, 1.45, -4.24]], "0": [["Ge", -1.44, -1.34, 1.45], ["Ge", 1.34, 1.43, 1.46], ["Ge", -1.46, 1.45, -1.36], ["Ge", 0.31, -0.35, -2.62], ["Ge", 2.68, -0.37, -0.24], ["Ge", 0.32, -2.72, -0.23], ["Ge", -0.07, 2.93, 0.07], ["Ge", -2.95, 0.05, 0.04], ["Ge", 0.0, -0.01, 2.98], ["Ge", 1.94, -1.98, -1.91], ["Ge", 1.42, 1.27, -4.18], ["Ge", -1.31, -1.46, -4.18], ["Ge", 4.23, 1.26, -1.38], ["Ge", 1.46, 4.16, -1.43], ["Ge", -1.3, -4.26, -1.38], ["Ge", 4.21, -1.48, 1.37]]}}}, "notes": {"on all the methods": ["Charges from +4 to −4 were calculated, in a supercell of 54 atoms whose images lie 12.0 Å apart. There, at one mean-value k-point, away from Γ, VASP relaxed 76 defect structures with PBEsol, and then, with r²SCAN, the best at each charge that the defect held. A relaxation stops, often at its first step in the second functional, once it is predicted to gain under 4 meV more in the first or 8 meV in the second (16 after its first step), and that gain is counted. One that runs out of steps may have up to 50 meV left. The size correction (after Kumagai and Oba) uses a static permittivity of 17.6. Across a direct gap of only 0.35 eV that permittivity may be too large, and so the correction too small. Of the structures in PBEsol, 40 began from random places, at charges of +2, +1, 0 and −1. Where PBEsol left other forms near the best there, the lowest few were relaxed in r²SCAN too. Last, nine in PBEsol began from the best structure of a nearby charge. That stage found no clearly lower state that is counted.", "Only its likeliest places and some random ones were calculated, so a lower one may have been missed.", "A guest that takes a host atom's site, and leaves that atom between the others, can count as this defect too, but the search often misses such forms. The values aren't compared with those of the two as separate defects, which may cost less.", "Only the nearest neighbours are listed, so longer bonds may be left out.", "Every value leaves out spin–orbit coupling, which in r²SCAN narrows the host's gap by 0.09 eV (26%). It is strong in the 5d shell of W, so any level or spin that involves that shell is less sure.", "The host was relaxed with its symmetry kept. On a coarser k-mesh that both codes took, VASP's gap with the supercell's PAW files differs from our DFT code's in HSE06 by −0.033 eV (−4.3%), and in DD-RSH-CAM by −0.028 eV (−4.0%).", "DD-RSH-CAM's share of exact exchange comes from the electronic permittivity in r²SCAN, and wasn't made self-consistent. Fitted to the screening in the random-phase approximation on r²SCAN's bands, its inverse range is 1.20 Å⁻¹.", "On r²SCAN's lattice Ge's conduction-band bottom lies at Γ in r²SCAN, and in HSE06 the valleys at Γ and L are level to within 0.01 eV. A shallow donor's estimate takes the mass at Γ, which is much lighter, so it is too shallow.", "The search can still miss a lower structure. In 91 settled defects of a random sample, twelve further random starting structures at each charge that they held lowered the least energy at some Fermi level by over 0.1 eV in 11, in r²SCAN's first supercell. The median of those falls was 0.4 eV (17% of the gap), and the largest 1.9 eV. Counting unstable charges too, 27 of 424 states fell by over 0.1 eV. This record's values include no such further random structures.", "To scale any error here, 0.1 eV is 13% of this crystal's gap in HSE06. The tests and other runs of ours that the methods' notes cite mostly used earlier builds of the programs."], "on r²SCAN": ["Aligned by the mean electrostatic potential, HSE06's valence-band top lies 0.14 eV below r²SCAN's, and its conduction-band bottom 0.23 eV above r²SCAN's, whose gap is 0.39 eV with the supercell's settings. Unless it is said below, a deep level stays put while those edges move, so its depth changes by that edge's shift.", "With r²SCAN, VASP also relaxed the states that are stable or nearly so in a larger supercell, of 128 atoms whose images lie 16.1 Å apart, and corrected them likewise. That changed their energies by +0.19 eV at +2, +0.16 eV at +1 and +0.37 eV at 0. In that cell they and the perfect crystal were last relaxed with four k-points in place of one, which by itself changed their energies by up to 0.15 eV, except that a state with a trapped or a widely spread carrier kept one, and takes that change from a state without it. The results include those changes, while the structures and the relaxation that follows a capture are the first cell's. Any other charge takes the change of the nearest one that was repeated. Counting from the valence-band top, the first cell alone gave (+1/0) at 0.25 eV. A still larger cell might move (+1/0) and the formation energy by up to as much again, either way.", "No negative state was found to be stable in the gap (though the crossing (0/−1) lies only 0.32 eV inside the conduction band).", "At a charge of +1, with one unpaired electron and 63% of the atoms' spin on one W, it has 10 Ge at 2.46 to 2.94 Å. At a charge of 0, it has 9 Ge at 2.44 to 2.98 Å, and 2 Ge atoms have moved 0.7 to 0.8 Å away from it.", "At a charge of 0 the defect can capture a hole from the valence-band top, which frees 0.45 eV. The atoms then move, by 8.4 amu^½ Å in mass-weighted distance. Any error in HSE06's gap passes into these energies. With the atoms held, the captured hole's level lies near its band as the supercell's own run has that, which needn't be at the edge from which these energies count. So it may be mixed with that band's states, which would weaken the forces, and the relaxation energy, the phonons' energy, the Huang–Rhys factor, the barrier and any emission aren't settled. This isn't the light of a transition within W's own d or f shells, which wasn't calculated. In our tests of an earlier version of this method in GaN, emission peaks were 0.15 to 0.9 eV too low, or 4 to 26% of its gap.", "At a charge of −2 at least one starting structure didn't settle, or moved atoms too far out for this cell, and is left out. Where W has a partly filled d or f shell, its levels are less sure, since r²SCAN misplaces such a shell.", "These numbers aren't settled, and are only for information. With the Fermi level at the valence-band top, the formation energy came out at 5.37 eV at a charge of +3, 5.05 eV at +2 and 8.16 eV at −2.", "With the Fermi level at the valence-band top, the formation energy is 6.30 eV at a charge of +4, 9.02 eV at −3 and 10.22 eV at −4. By these runs those charges are never stable, and in a larger cell the defect may not keep them.", "The chemical potentials rest on energies at 0 K in r²SCAN, by our DFT code, of the elements, the host and any competing phases, each relaxed within its symmetry and searched for lower magnetic states in small cells. Those phases were picked from lists of known and predicted crystals by earlier calculations and learned potentials' estimates, so one may have been missed. Unmeasured cells that seem to be only the host with a little of the guest weren't counted."], "on HSE06": ["Our DFT code then relaxed the perfect cell and eleven of the defect's structures in HSE06, on the same lattice. The perfect cell's atoms hardly moved. The valence-band top is the perfect cell's highest level, moved by HSE06's step from its k-point to the true top, and the gap of 0.8 eV is HSE06's by our DFT code.", "A charge of +2 isn't counted, since its last carriers may belong to the host, and stay near the defect only in so small a cell. But it may be a real state of the defect.", "At each structure's end our DFT code searched for a lower electronic state, with the net spin free. The atoms were held in that search, so it can miss a state that is lower only once they have moved. For the states that count it found none more than 0.03 eV lower.", "With r²SCAN, VASP also relaxed the states that are stable or nearly so in a larger supercell, of 128 atoms whose images lie 16.1 Å apart, and corrected them likewise. That changed their energies by +0.19 eV at +2, +0.16 eV at +1 and +0.37 eV at 0. In that cell they and the perfect crystal were last relaxed with four k-points in place of one, which by itself changed their energies by up to 0.15 eV, except that a state with a trapped or a widely spread carrier kept one, and takes that change from a state without it. HSE06 wasn't run in that cell, and its energies at those charges are given the same changes. A still larger cell might move a level by up to as much again, either way. Any other charge takes the change of the nearest one that was repeated.", "As the Fermi level rises through the gap, the defect's charge seems to go from +2 to +1, then 0. (+2/+1) isn't settled, and came out 0.05 eV above the valence-band top and 0.71 eV below the conduction-band bottom. (+1/0) lies 0.46 eV above the valence-band top and 0.30 eV below the conduction-band bottom. No negative state was found to be stable in the gap (though the crossing (0/−1) lies only 0.41 eV inside the conduction band).", "Counting from the valence-band top, the study from r²SCAN's energies, in the same gap, has (+1/0) at 0.45 eV.", "At a charge of +2, it has 10 Ge at 2.48 to 3.02 Å. At a charge of +1, with one unpaired electron and 51% of the atoms' spin on one W, it has 10 Ge at 2.47 to 2.93 Å. At a charge of 0, it has 9 Ge at 2.45 to 2.95 Å, and 2 Ge atoms have moved 0.7 to 0.8 Å away from it.", "The defect's own relaxation in HSE06 gained 0.01 eV at +4, 0.01 eV at +3, 0.01 eV at +2, 0.01 eV at +1, 0.01 eV at 0, 0.01 eV at −1, 0.06 eV at −2, 0.44 eV at −3 and 0.02 eV at −4.", "At a charge of 0 the defect can capture a hole from the valence-band top, which frees 0.46 eV. The atoms then move, by 8.3 amu^½ Å in mass-weighted distance, and give 0.47 eV to phonons, which is more than that, so it gives off no light. The two states' parabolas cross 0.00 eV up, which is the classical barrier to capture without light. Any error in HSE06's gap passes into these energies. With the atoms held, the captured hole's level lies near its band as the supercell's own run has that, which needn't be at the edge from which these energies count. So it may be mixed with that band's states, which would weaken the forces, and the phonons' energy, the Huang–Rhys factor and any emission's width aren't settled. This isn't the light of a transition within W's own d or f shells, which wasn't calculated. This hybrid's light, as it's calculated here, wasn't checked against measurement.", "At a charge of −2 at least one starting structure didn't settle, or moved atoms too far out for this cell, and is left out. Where W has a partly filled d or f shell, its levels are less sure, since its starting structures and spins come from semilocal functionals, and a hybrid too can misplace such a shell. That near the valence-band top, and at so high a charge, (+2/+1) may not lie in the gap at all, given the error of the correction for the cell's size."], "on DD-RSH-CAM": ["Our DFT code then relaxed the perfect cell and eleven of the defect's structures in DD-RSH-CAM, on the same lattice. The perfect cell's atoms hardly moved. The valence-band top is the perfect cell's highest level, moved by DD-RSH-CAM's step from its k-point to the true top, and the gap of 0.7 eV is DD-RSH-CAM's by our DFT code. DD-RSH-CAM's share of exact exchange falls from 100% at short range to 6% at long range, which is the inverse of the crystal's electronic permittivity, and is half way between at 0.4 Å.", "A charge of +2 isn't counted, since its last carriers may belong to the host, and stay near the defect only in so small a cell. But it may be a real state of the defect.", "At each structure's end our DFT code searched for a lower electronic state, with the net spin free. The atoms were held in that search, so it can miss a state that is lower only once they have moved. For the states that count it found none more than 0.03 eV lower.", "With r²SCAN, VASP also relaxed the states that are stable or nearly so in a larger supercell, of 128 atoms whose images lie 16.1 Å apart, and corrected them likewise. That changed their energies by +0.19 eV at +2, +0.16 eV at +1 and +0.37 eV at 0. In that cell they and the perfect crystal were last relaxed with four k-points in place of one, which by itself changed their energies by up to 0.15 eV, except that a state with a trapped or a widely spread carrier kept one, and takes that change from a state without it. DD-RSH-CAM wasn't run in that cell, and its energies at those charges are given the same changes. A still larger cell might move a level by up to as much again, either way. Any other charge takes the change of the nearest one that was repeated.", "As the Fermi level rises through the gap, the defect's charge seems to go from +2 to +1, then 0. (+2/+1) isn't settled, and came out 0.00 eV above the valence-band top and 0.71 eV below the conduction-band bottom. (+1/0) lies 0.42 eV above the valence-band top and 0.29 eV below the conduction-band bottom. No negative state was found to be stable in the gap (though the crossing (0/−1) lies only 0.34 eV inside the conduction band).", "Counting from the valence-band top, the study from r²SCAN's energies, in HSE06's gap of 0.8 eV, has (+1/0) at 0.45 eV. That puts (+1/0) 0.31 eV below HSE06's conduction-band bottom.", "At a charge of +2, it has 10 Ge at 2.48 to 3.01 Å. At a charge of +1, with one unpaired electron and 52% of the atoms' spin on one W, it has 10 Ge at 2.48 to 2.93 Å. At a charge of 0, it has 9 Ge at 2.45 to 2.94 Å, and 2 Ge atoms have moved 0.7 to 0.8 Å away from it.", "The defect's own relaxation in DD-RSH-CAM gained 0.01 eV at +4, 0.01 eV at +3, 0.01 eV at +2, 0.01 eV at +1, 0.03 eV at 0, 0.02 eV at −1, 0.05 eV at −2, 0.07 eV at −3 and 0.04 eV at −4.", "At a charge of 0 the defect can capture a hole from the valence-band top, which frees 0.42 eV. The atoms then move, by 8.5 amu^½ Å in mass-weighted distance, and give 0.47 eV to phonons, which is more than that, so it gives off no light. The two states' parabolas cross 0.00 eV up, which is the classical barrier to capture without light. Any error in DD-RSH-CAM's gap passes into these energies. With the atoms held, the captured hole's level lies near its band as the supercell's own run has that, which needn't be at the edge from which these energies count. So it may be mixed with that band's states, which would weaken the forces, and the phonons' energy, the Huang–Rhys factor and any emission's width aren't settled. This isn't the light of a transition within W's own d or f shells, which wasn't calculated. This hybrid's light, as it's calculated here, wasn't checked against measurement.", "At a charge of −2 at least one starting structure didn't settle, or moved atoms too far out for this cell, and is left out. Where W has a partly filled d or f shell, its levels are less sure, since its starting structures and spins come from semilocal functionals, and a hybrid too can misplace such a shell. That near the valence-band top, and at so high a charge, (+2/+1) may not lie in the gap at all, given the error of the correction for the cell's size."]}, "run_times": ["HSE06 single point, with a search for lower states, in our DFT code (54 atoms): 157 s on 8 vCPUs (AMD EPYC).", "HSE06 relaxation, with a search for lower states, in our DFT code, 11 runs (54 to 55 atoms): 9 to 36 s each on one H200.", "HSE06 band edges of the host in our DFT code (2 atoms): 3 s on 16 vCPUs (AMD EPYC).", "HSE06 relaxation, with a search for lower states, in our DFT code, 2 runs (55 atoms): 16 to 30 s each on one H100.", "DD-RSH-CAM single point, with a search for lower states, in our DFT code (54 atoms): 198 s on 8 vCPUs (AMD EPYC).", "DD-RSH-CAM relaxation, with a search for lower states, in our DFT code, 7 runs (54 to 55 atoms): 18 to 41 s each on one H200.", "DD-RSH-CAM band edges of the host in our DFT code (2 atoms): 4 s on 16 vCPUs (AMD EPYC).", "DD-RSH-CAM relaxation, with a search for lower states, in our DFT code, 5 runs (55 atoms): 31 to 42 s each on one H100.", "HSE06 single point, with a search for lower states, in our DFT code (55 atoms): 16 s on one H200.", "HSE06 relaxation, with a search for lower states, in our DFT code (55 atoms): 678 s on 8 vCPUs (Intel Xeon).", "DD-RSH-CAM single point, with a search for lower states, in our DFT code (55 atoms): 26 s on one H100.", "DD-RSH-CAM relaxation, with a search for lower states, in our DFT code (55 atoms): 1,566 s on 8 vCPUs (Intel Xeon).", "HSE06 single point of a reference in our DFT code (1 atoms): 14 s on 8 vCPUs (AMD EPYC).", "r²SCAN single point, with a search for lower states, in our DFT code, 3 runs (54 to 55 atoms): 27 to 121 s each on 8 vCPUs (AMD EPYC).", "r²SCAN single point of a reference in our DFT code (1 atoms): 7 s on 8 vCPUs (AMD EPYC)."]}